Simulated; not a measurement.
{"formula": "WO(PO4)", "space_group": "Pna2_1", "property": "magnetic ordering temperature, exchange couplings and magnons", "method": {"name": "r²SCAN+U (U = 3 eV on W) fit to collinear orders' energies, with a classical Monte Carlo", "program": "The DFT code and UppASD 6.0.2", "known_error": "On oxides and fluorides with a U it was mostly too low, and came within a quarter of the measured ordering temperature for 7 of 9 in our first test but only 1 of 11 in a second, where it gave 0.1 to 2 times the measured one, and it was far too high for a ferromagnetic iodide."}, "notes": ["The couplings are from the energies of collinear orders, with the relaxed crystal held. 15 runs were made, in cells of up to 56 atoms. The k-meshes have 24 to 48 points.", "The Curie–Weiss temperature is much rougher than an ordering temperature, and can have the wrong sign where couplings compete.", "A coupling's neighbours are the number of such pairs that an atom of its first site has, on average.", "With the same couplings, quantum spins S would have mean-field and Curie–Weiss temperatures (S + 1)/S times as large as these classical ones.", "With a U the couplings and magnons may still be too strong. Classical spins order too low, which can hide that in the temperature.", "The values leave out spin–orbit coupling.", "The remaining notes are on the crystal's structure and ground state.", "A real form can lie above another if it is made at high pressure or temperature. DFT can also misrank two forms, as r²SCAN puts rutile above anatase, and hcp Co above bcc.", "The gap in r²SCAN+U may be too narrow, but a U on Mo or W can also open a gap in a crystal that is really a metal.", "The magnetic orders were compared without spin–orbit coupling, which is strong on W, and can change which is lowest.", "r²SCAN+U can choose the wrong magnetic order, or give one to a crystal that really has none.", "A U can give moments to a compound with one d electron that really has none, as it does the metal SrVO₃, and VO₂, whose ions really pair."], "caution": "Some of these results are doubtful; see the notes after them.", "values": {"curie_temperature_K": 33, "mean_field_temperature_K": 156, "curie_weiss_temperature_K": 156, "model_keeps_the_order": true, "magnon_bandwidth_meV": 161, "mean_spins_with_what_they_induce_μB": {"W": 1.0}, "chief_couplings": [{"pair": "W–W", "distance_Å": 3.71, "neighbours": 2, "J_meV": 19.1}, {"pair": "W–W", "distance_Å": 5.3, "neighbours": 2, "J_meV": 1.1}]}, "structure": {"cell": {"a": 11.3, "b": 6.602, "c": 5.256}, "sites": [["W", "4a", 0.0614, 0.1677, 0], ["P", "4a", 0.1558, 0.47, 0.4924], ["O", "4a", 0.0074, 0.0213, 0.3054], ["O", "4a", 0.0868, 0.667, 0.5157], ["O", "4a", 0.1189, 0.3218, 0.7006], ["O", "4a", 0.1328, 0.371, 0.232], ["O", "4a", 0.213, 0.0133, 1.0199]], "relaxed_in": "r²SCAN+U (U = 3 eV on W)", "starting_structure": "a measured one from the Crystallography Open Database"}, "ground_state": {"method": "r²SCAN+U", "program": "dft", "energy_above_hull_meV_per_atom": 6, "magnetic_order": "ferromagnetic"}, "notes_on_the_results": {"notes": ["They are fitted to E = −Σ J e·e over pairs of unit vectors, so a positive J favours parallel spins. There are 7 couplings, out to 6.6 Å, which take in those of longer bonds. Of the couplings, 5 are too small to tell from none, and taken as none. The fit misses the energies by 0.78 meV per spin, where those energies span 42 meV per spin. So large a misfit could hide weak couplings that matter, so the results are rough.", "All of one atom's couplings add up to: W +40.3 meV.", "In the model this order is stable against every small turn, so no spiral, canting or other order lies lower.", "In one direction its order has next to no stiffness, since its layers or chains are hardly coupled or since couplings cancel, and a lone layer or chain of such spins never quite orders. So the Monte Carlo's figure is only an estimate: the temperature at which the order spreads across the finite sample that was simulated, or across one of its layers. Whether and where the real crystal orders would depend on its anisotropy and on quantum fluctuations, which are left out.", "The magnons are from linear spin-wave theory without anisotropy, and some spins twist almost freely, at least in one direction, so no stiffness is given for the long waves.", "The remaining notes are on the crystal's structure and ground state.", "The crystal lies 6 meV per atom above another structure of this formula, one from the Materials Project in space group P2_12_12_1."]}, "run_times": {"this_property": ["r²SCAN+U single point, 15 runs (spin-polarised): from 23 s (28 atoms, 48 k-points) to 2.0 min (56 atoms, 32 k-points) on 16 vCPUs, summing to 17 min.", "UppASD, classical Heisenberg Monte Carlo temperature scan with the model's ground state and spin waves (4 spins and 8 couplings per cell, supercells of some thousands of spins): 39 s on 16 vCPUs (AMD EPYC).", "Together these used 4.8 vCPU-hours."]}}